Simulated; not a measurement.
{"formula": "NpSi", "space_group": "Pnma", "property": "electric field gradients and quadrupole couplings", "method": {"name": "r²SCAN", "program": "dft", "known_error": "In our tests on 74 crystals, none a known magnet or with a U, 83 quadrupole couplings lay typically 10% from the measured ones, but small ones can be far off, and in four salts with nearly degenerate d orbitals Fe's Mössbauer splittings were mostly 1.6 to 3 times too large."}, "notes": ["The gradients are for atoms at rest. Vzz is the tensor's principal value of largest size.", "Spin–orbit coupling is left out, which can move the gradients at and beside Np. In our tests it moved some heavy elements' by next to nothing, and Bi's in Bi₂Se₃ by over half.", "The gradients are those of the magnetic state, whose order, uneven filling of the orbitals or slight distortion can give a site a gradient or an asymmetry that the structure's symmetry forbids. Where it makes a site's atoms differ, the largest is given.", "The remaining notes are on the crystal's structure and ground state.", "A partly filled 5f shell has several states in r²SCAN, and a calculation can end in one that is up to 0.1 eV per atom above the lowest, with another gap and another ranking of the magnetic orders. In our tests, r²SCAN's volumes for metals with moments on uranium, plutonium or americium ran from 6% too small to 15% too large.", "The ground state's moments on neptunium are the spins alone, without the orbital moments that spin–orbit coupling brings. The real moments on neptunium, and their order, may be quite different, and in many such metals they vanish.", "DFT can miss strong correlation in the 5f bands of neptunium, so the real states at the Fermi level may be quite different.", "r²SCAN can give a metal moments that are too large, or that the real one lacks, and can choose the wrong order."], "caution": "The crystal's structure or ground state is in some doubt; see the notes after the results.", "structure": {"cell": {"a": 8.048, "b": 3.882, "c": 5.787}, "sites": [["Np", "4c", 0.1772, 0.25, 0.1073], ["Si", "4c", 0.0334, 0.25, 0.6189]], "relaxed_in": "r²SCAN", "starting_structure": "a measured one from the Crystallography Open Database"}, "values": {"sites": {"Np": {"Vzz_1e21_V_per_m2": null}, "Si": {"Vzz_1e21_V_per_m2": -3.1, "asymmetry": 0.79, "Vzz_axis": "at 88° to its shortest bond (to Si)"}}}, "ground_state": {"method": "r²SCAN", "program": "dft", "energy_above_hull_meV_per_atom": 0, "magnetic_order": "ferromagnetic", "kind_of_order_is_decided_in_this_method": false}, "notes_on_the_results": {"notes": ["In 10²¹ V/m², Vzz comes out as +11.9 (asymmetry 0.09) at Np. That isn't given as a value, since the f shell may be partly filled, and this calculation can't be relied on for which of its orbitals are filled.", "By Löwdin's projections, Si's p orbital along the axis of Vzz holds 1.05 electrons, and the two across it 0.89 each on average. These counts move charge from anions to cations, so they compare only between sites with like neighbours, and to about 0.03 electron. In our tests an imbalance of under 0.2 electron followed the gradient poorly.", "The remaining notes are on the crystal's structure and ground state.", "Its volume ends 7% larger than in the measured structure from which it began, which is beyond the usual error.", "The magnetic order is undecided, since an order that lay near or below parallel spins in rougher runs has no final run on this structure."]}, "run_times": {"this_property": ["r²SCAN single point with electric field gradients, 2 runs (16 atoms, spin-polarised): 3.9 min (252 k-points) and 7.7 min (512 k-points) on 16 vCPUs (AMD EPYC).", "r²SCAN single point (16 atoms, 240 k-points, spin-polarised): 4.5 min on 16 vCPUs (AMD EPYC).", "Together these used 4.3 vCPU-hours."]}}